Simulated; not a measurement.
{"formula": "BaPd5", "space_group": "P6/mmm", "property": "relaxed structure and formation energy", "method": {"name": "r²SCAN", "program": "dft", "known_error": "On alloys and other crystals with few anions or none in our tests, it missed measured formation enthalpies by 0.05 eV per atom and volumes by 1.5% on average."}, "notes": ["A learned potential took the relaxation's first steps, and DFT finished it. No distortion of lower symmetry was looked for, except any that an order of spins or orbitals brings, so the crystal may be unstable against one.", "The hull is built from a list of measured and predicted phases of these elements, in the same method. Most of those were relaxed by a learned potential and then loosely by DFT, which in a few left the potential's cell as it was.", "In our tests the cohesive energies of 22 transition metals missed by 0.4 eV per atom on average, and a compound carries its elements' errors in proportion.", "The states at the Fermi level are averaged over about 0.1 eV.", "A label such as Pd1 counts that element's sites, in the structure's order.", "The formation energy is relative to bcc Ba and fcc Pd (ferromagnetic in r²SCAN, unlike the real metal; the moments lower it by about 10 meV per atom).", "Our list of phases has no other structure of this formula, so none was compared."], "values": {"formation_energy_eV_per_atom": -0.363, "energy_above_hull_meV_per_atom": 0, "cohesive_energy_eV_per_atom": 4.12, "band_gap_eV": 0.0, "states_at_fermi_level_per_eV_per_atom": 0.91, "unenhanced_sommerfeld_coefficient_mJ_per_K2_per_mol_of_atoms": 2.14, "density_g_per_cm3": 9.58, "volume_Å3_per_atom": 19.33, "magnetic_order": "none", "dimensions_of_bonding": 3, "is_polar": false, "nearest_neighbours_Å": {"Pd–Pd": 2.7, "Ba–Pd": 3.2}, "neighbours": {"Ba": "18 Pd (6 at 3.20 and 12 at 3.53 Å)", "Pd1": "9 Pd (6 at 2.70 and 3 at 3.20 Å) and 3 Ba at 3.20 Å", "Pd2": "8 Pd (4 at 2.70 and 4 at 2.77 Å) and 4 Ba at 3.53 Å [icosahedron]"}, "lowest_mixture_of_other_formulas": [{"formula": "Ba2Pd7", "space_group": "R-3m", "share_of_atoms": 0.75, "formation_energy_eV_per_atom": -0.464, "structure_is_from": "Alexandria"}, {"formula": "Pd", "share_of_atoms": 0.25}], "energy_above_that_mixture_meV_per_atom": -15}, "measured": ["Measured: density 9.66 g/cm³ (CaCu5 type, X-ray density, X-ray powder diffraction)."], "structure": {"cell": {"a": 5.546, "c": 4.354}, "sites": [["Ba", "1a", 0, 0, 0], ["Pd", "2c", "1/3", "2/3", 0], ["Pd", "3g", 0.5, 0, 0.5]], "relaxed_in": "r²SCAN", "before_relaxation": {"source": "a calculated one from the Materials Project", "space_group": "P6/mmm", "cell": {"a": 5.587, "c": 4.325}, "sites": [["Ba", "1a", 0, 0, 0], ["Pd", "2c", "1/3", "2/3", 0], ["Pd", "3g", 0.5, 0, 0.5]]}}, "notes_on_the_results": {"notes": ["The relaxed crystal is itself among the listed phases, one from the Materials Project, and the Materials Project or the COD lists a sample in its space group.", "No lower state came from starting with parallel or opposed spins."]}, "run_times": {"relaxation_and_ground_state": ["r²SCAN single point, 10 runs: from 3 s (6 atoms, 392 k-points, light settings) to 64 s (6 atoms, 392 k-points, spin-polarised, light settings) on 4 vCPUs (AMD EPYC), summing to 3.4 min.", "r²SCAN single point (12 atoms, 196 k-points, spin-polarised, light settings): 39 s on 16 vCPUs (Intel Xeon).", "r²SCAN relaxation (6 atoms, 441 k-points, 5 steps): 14 s on 4 vCPUs (AMD EPYC).", "r²SCAN single point with band energies (6 atoms, 441 k-points, bands at 166 k-points): 9 s on 4 vCPUs (AMD EPYC).", "Together these used 25 vCPU-minutes."]}}